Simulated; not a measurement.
{"formula": "Nb2Zn3Ga3", "space_group": "Pmmm", "property": "optical response and colour of a metal", "method": {"name": "r²SCAN", "program": "dft", "known_error": "In our tests on 21 metals, its reflectance near 633 nm missed the measured one by 4 percentage points in the median, but by 19 to 28 in copper, TiN and AuAl₂, and in an earlier test by 38 in VN."}, "notes": ["The spectrum is that of independent particles, without local fields or spin–orbit coupling. The free electrons' damping isn't calculated, but taken as 0.1 eV. The transitions between bands are smeared by 0.1 eV, and their lifetimes, which would smooth peaks and dips, are left out.", "A reflectance is a flat surface's at normal incidence, and the colour is that of its mirror reflection in daylight. They and ε are means over polarisations. The film is free-standing and has that mean ε, and the sunlight is AM1.5G. The sphere is far smaller than the wavelength, and a value for a range is a mean over photon energy.", "The lowest plasmon is taken as the first energy at which ε₁ rises through zero with an ε₂ under 2, or under 5 if that zero is sharp. The strongest peak of energy loss can lie far higher. Over 8 eV ε₁ often grazes zero, so the plasmon can be many eV wide, and another zero could have counted. Its energy hasn't been tested against measurement."], "structure": {"cell": {"a": 3.873, "b": 3.928, "c": 7.949}, "sites": [["Nb", "2q", 0, 0, 0.2552], ["Zn", "1b", 0.5, 0, 0], ["Zn", "1e", 0, 0.5, 0], ["Zn", "1g", 0, 0.5, 0.5], ["Ga", "1d", 0.5, 0, 0.5], ["Ga", "2t", 0.5, 0.5, 0.2403]], "relaxed_in": "r²SCAN", "starting_structure": "a calculated one from the Alexandria database"}, "values": {"unscreened_plasma_energy_of_free_electrons_eV": 5.14, "least_unscreened_plasma_energy_over_polarisations_eV": 5.04, "polarisation_of_plasmon_and_onset": "none, as they are those of the mean ε", "lowest_plasmon_eV": 15.88, "interband_onset_eV": null, "reflectance_percent": {"450 nm": 47, "550 nm": 45, "633 nm": 45, "650 nm": 44}, "permittivity_at_633_nm": {"ε1": 7.7, "ε2": 15}, "interband_ε2": {"0.5 eV": 20, "0.75 eV": 17, "1 eV": 15, "1.25 eV": 14, "1.5 eV": 15, "2 eV": 15, "3 eV": 16, "5 eV": 15}, "colour_CIELAB": {"L*": 73, "a*": 0, "b*": -2, "C*": 2}, "sunlight_absorbed_by_an_opaque_piece_percent": 49, "daylight_through_a_10_nm_film_percent": 27, "width_of_hyperbolic_range_eV": 0.0, "absorption_of_a_small_sphere_in_water_um2_per_um3": {"400 to 700 nm": 11, "700 to 1350 nm": 7.6}, "mean_interband_ε2_from_800_to_2500_nm": 15}, "ground_state": {"method": "r²SCAN", "program": "dft", "energy_above_hull_meV_per_atom": 31, "magnetic_order": "none"}, "notes_on_the_results": {"notes": ["The free electrons' plasma energy is 5.14 eV (5.3 along a, 5.0 along b and 5.0 along c). The mean ε₁ first rises through zero at 1.22 eV, but with an ε₂ of 15 that is too damped to count as a plasmon. The lowest zero that is sharp, or has little loss, is the plasmon at 15.88 eV.", "Up to 8 eV, the mean ε₂ of the transitions between bands has local peaks of 18 at 2.6 eV and 16 at 5.4 eV. It is already over 1 at 0.3 eV, the lowest energy that is looked at, so no onset is given. A clear window, in which it stays under 1 just above the plasmon, is looked for only where the plasmon lies under 5 eV.", "At 633 nm, depending on the polarisation, it reflects 48% along a, 46% along b and 39% along c, a contrast of 9 points.", "The absorption of a small sphere of it in water has no strong, clear peak between 0.5 and 5 eV, but rises to 31 μm² per μm³ by 5 eV. The sphere's plasmon needs ε₁ near −3.5 and a small ε₂.", "From 5.27 eV to 5.45 eV, ε₁ is negative for one polarisation and positive for another, and that is the widest of several such stretches. But to count as hyperbolic it has to be larger in size than ε₂ in both, and no such range is 0.05 eV wide. Within that stretch it comes nearest at 5.36 eV, where ε is 1.1 + 17i along a, −0.26 + 16i along b and −0.96 + 15i along c."]}, "run_times": {"this_property": ["r²SCAN single point with independent-particle optics (8 atoms, 486 k-points, 100 bands, k·p interpolation between the k-points): 95 s on 4 vCPUs (AMD EPYC)."]}}